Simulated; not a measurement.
{"formula": "In4Sb2S9", "space_group": "P-3c1", "property": "refractive index and optical absorption", "method": {"name": "r²SCAN by independent particles, moved to HSE06's gap, without excitons, local fields, phonons or spin–orbit coupling", "program": "dft", "known_error": "In our tests on 54 crystals with direct gaps over 1.2 eV, it missed the refractive index measured below the gap by 3% on average, while Abbe numbers were about a quarter too high, and absorption near the edge was often only half the measured."}, "notes": ["If p, d or f levels of Sb form a band edge, spin–orbit coupling mixes them, which can brighten a weak or forbidden transition, though not one that parity forbids, and can shrink the spread between polarisations.", "The onsets share the error of HSE06's gap. In our tests on 150 semiconductors to which it gave 1 to 4 eV, HSE06 missed the measured gap by 0.3 eV on average, and was up to about 1 eV too narrow in ionic ones.", "Coordinates of k are in the reciprocal axes of the conventional cell."], "caution": "The crystal's structure or ground state is in some doubt; see the notes after the results.", "structure": {"cell": {"a": 6.696, "c": 18.136}, "sites": [["In", "4d", "1/3", "2/3", 0.0211], ["In", "4d", "1/3", "2/3", 0.3164], ["Sb", "4c", 0, 0, 0.1485], ["S", "6f", 0.3167, 0, 0.25], ["S", "12g", 0.035, 0.3739, 0.919]], "relaxed_in": "r²SCAN", "starting_structure": "a calculated one from the Alexandria database"}, "values": {"refractive_index_at_long_wavelengths": 3.14, "electronic_permittivity": 9.85, "refractive_index_at_589_nm": 3.67, "refractive_index_at_589_nm_by_polarisation": {"across c": 3.7, "along c": 3.63}, "birefringence_at_long_wavelengths": 0.006, "birefringence_at_589_nm": 0.073, "abbe_number": null, "onset_of_direct_absorption_at_1_per_μm_eV": 1.59, "onset_above_band_gap_eV": 0.13, "onset_of_direct_absorption_at_10_per_μm_eV": 2.01, "direct_absorption_at_589_nm_per_μm": 12, "efficiency_of_an_ideal_solar_cell_0.5_μm_thick_by_direct_absorption_percent": 27.2}, "ground_state": {"method": "r²SCAN", "program": "dft", "energy_above_hull_meV_per_atom": 82, "magnetic_order": "none"}, "notes_on_the_results": {"notes": ["Every transition is moved up by 0.35 eV, which makes the least direct gap 1.54 eV, as in HSE06. The band gap in HSE06 is 1.46 eV, and without phonons nothing is absorbed between the two.", "The transition across r²SCAN's least direct gap, at a point near k = (0.38, 0.23, 0.01), is weak: its Kane energy 2|p|²/m is 0.11 eV, as a mean over polarisations (0.16 across c and 0.00 along c). The first transition at that point whose mean Kane energy is 1 eV or more lies 1.48 eV higher.", "Some polarisation reaches 1 per μm at 1.56 eV, and at 1.74 eV all of them do, a spread of 0.18 eV. By axis, it is first reached at 1.56 eV across c and 1.74 eV along c.", "Up to 9 eV, the mean ε₂, smoothed, has peaks of 15 at 4.6 eV and 7.3 at 7.0 eV.", "Light of 589 nm lies above the direct gap, so the index there is the real part of a complex one, which we haven't tested and which can change fast with the wavelength. The mean index doesn't rise from 656 nm to 486, where it is 3.77 and 3.55, so it has no Abbe number.", "Sunlight (AM1.5G) offers 30.5 mA/cm² above the band gap of 1.46 eV, of which a film 500 nm thick on a mirror, with no reflection at its front, absorbs 25.5 by direct transitions. With only the radiative loss of a perfect absorber with that gap, a film's efficiency would be 27.2%.", "The remaining notes are on the crystal's structure and ground state.", "Without spin–orbit coupling, a narrow gap in r²SCAN of a compound of Sb, Te, Hg or Tl can be too wide as well as too narrow."]}, "run_times": {"this_property": ["HSE06 single point with band energies (30 atoms, 36 k-points, bands at 5 k-points): 49 s on 32 vCPUs (AMD EPYC).", "r²SCAN single point with independent-particle optics, 2 runs (30 atoms, 36 k-points): 23 s (1 k-point for the optics, 44 empty bands) and 17 min (130 empty bands) on 4 vCPUs.", "Together these used 96 vCPU-minutes."]}}